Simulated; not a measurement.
{"formula": "RbNaTa2O6", "space_group": "P4/mmm", "property": "band gap", "method": {"name": "HSE06, without phonons or spin–orbit coupling, but for the values that name the coupling", "program": "dft", "known_error": "In our tests on 25 oxides of early transition metals to which it gave 2 to 4 eV, HSE06 missed the measured gap, mostly an edge of absorption, by 0.4 eV on average, and was usually too wide."}, "notes": ["The change that spin–orbit coupling makes to the gap is from HSE06 made self-consistent with it."], "values": {"band_gap_eV": 3.6, "gap_type": "indirect", "valence_top_at": "M", "conduction_bottom_at": "Γ", "least_direct_gap_eV": 3.78, "least_direct_gap_at": "X", "band_gap_with_spin_orbit_eV": 3.47, "least_direct_gap_with_spin_orbit_eV": 3.78}, "structure": {"cell": {"a": 3.989, "c": 7.969}, "sites": [["Rb", "1a", 0, 0, 0], ["Na", "1b", 0, 0, 0.5], ["Ta", "2h", 0.5, 0.5, 0.2545], ["O", "1c", 0.5, 0.5, 0], ["O", "1d", 0.5, 0.5, 0.5], ["O", "4i", 0, 0.5, 0.2597]], "relaxed_in": "r²SCAN", "starting_structure": "a calculated one, made by putting other elements into a structure from the Materials Project or the Crystallography Open Database and relaxing it with the learned potential PET-OMat"}, "ground_state": {"method": "r²SCAN", "program": "dft", "energy_above_hull_meV_per_atom": 24, "band_gap_eV": 2.65, "band_gap_with_spin_orbit_eV": 2.5, "magnetic_order": "none"}, "run_times": {"this_property": ["HSE06 single point with band energies, 2 runs (10 atoms, bands at 2 k-points): 11 s (64 k-points) and 13 s (75 k-points) on 16 vCPUs (Intel Xeon).", "HSE06+SOC single point with band energies (10 atoms, 75 k-points, bands at 2 k-points): 56 s on 16 vCPUs (Intel Xeon).", "Together these used 21 vCPU-minutes."]}}